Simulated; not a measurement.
{"formula": "Ca3Mg7Rh4", "space_group": "C2/m", "property": "relaxed structure and formation energy", "method": {"name": "r²SCAN", "program": "dft", "known_error": "On alloys and other crystals with few anions or none in our tests, it missed measured formation enthalpies by 0.05 eV per atom and volumes by 1.5% on average. Its competing phases and elements may have used any of our builds. Put on one zero, their energies agreed within 0.13 meV per atom in nine of ten, but about one magnetic run in fifty ended in another state."}, "notes": ["A learned potential took the relaxation's first steps, and DFT finished it. No distortion of lower symmetry was looked for, except any that an order of spins or orbitals brings, so the crystal may be unstable against one.", "The hull is built from a list of measured and predicted phases of these elements, in the same method. Most of those were relaxed by a learned potential and then loosely by DFT, which in a few left the potential's cell as it was.", "In our tests the cohesive energies of 22 transition metals missed by 0.4 eV per atom on average, and a compound carries its elements' errors in proportion.", "The states at the Fermi level are averaged over about 0.1 eV.", "A label such as Ca1 counts that element's sites, in the structure's order.", "The formation energy is relative to fcc Ca, hcp Mg and fcc Rh.", "Our list of phases has no other structure of this formula, so none was compared."], "values": {"formation_energy_eV_per_atom": -0.347, "energy_above_hull_meV_per_atom": 52, "cohesive_energy_eV_per_atom": 3.2, "band_gap_eV": 0.0, "states_at_fermi_level_per_eV_per_atom": 0.35, "unenhanced_sommerfeld_coefficient_mJ_per_K2_per_mol_of_atoms": 0.83, "density_g_per_cm3": 3.99, "volume_Å3_per_atom": 20.84, "magnetic_order": "none", "dimensions_of_bonding": 3, "is_polar": false, "nearest_neighbours_Å": {"Mg–Rh": 2.62, "Ca–Rh": 2.97}, "neighbours": {"Ca1": "6 Rh (2 at 3.21 and 4 at 3.35 Å) and 10 Mg (4 at 3.48, 2 at 3.57 and 4 at 3.60 Å)", "Ca2": "4 Rh (2 at 2.97 and 2 at 3.09 Å) and 10 Mg at 3.17 to 3.66 Å", "Mg1": "2 Rh at 2.64 Å (180° apart), 6 Mg (4 at 3.23 and 2 at 3.25 Å) and 4 Ca at 3.35 Å [distorted cuboctahedron]", "Mg2": "3 Rh (2 at 2.67 and 1 at 2.71 Å), 5 Mg (2 at 2.99, 2 at 3.04 and 1 at 3.25 Å) and 4 Ca (1 at 3.17, 2 at 3.48 and 1 at 3.57 Å)", "Mg3": "4 Rh (1 at 2.72 and 3 at 2.77 Å), 3 Mg (1 at 2.88 and 2 at 3.14 Å) and 5 Ca (2 at 3.18, 1 at 3.26 and 2 at 3.60 Å)", "Mg4": "3 Rh (1 at 2.62 and 2 at 2.65 Å), 5 Mg (1 at 2.88, 2 at 2.99 and 2 at 3.23 Å) and 4 Ca (1 at 3.40, 2 at 3.48 and 1 at 3.66 Å)", "Rh1": "6 Mg (1 at 2.64, 2 at 2.65 and 3 at 2.77 Å) and 3 Ca (2 at 3.09 and 1 at 3.21 Å)", "Rh2": "5 Mg at 2.62 to 2.72 Å and 4 Ca (2 at 2.97 and 2 at 3.35 Å)"}, "lowest_mixture_of_other_formulas": [{"formula": "CaMg2Rh", "space_group": "Pnma", "share_of_atoms": 0.667, "formation_energy_eV_per_atom": -0.385, "structure_is_by_analogy": true}, {"formula": "Mg2Rh", "space_group": "I4/mmm", "share_of_atoms": 0.214, "formation_energy_eV_per_atom": -0.429, "structure_is_from": "the Materials Project"}, {"formula": "Ca2MgRh2", "space_group": "Immm", "share_of_atoms": 0.119, "formation_energy_eV_per_atom": -0.423, "structure_is_from": "OQMD"}], "energy_above_that_mixture_meV_per_atom": 52}, "structure": {"cell": {"a": 16.099, "b": 4.293, "c": 10.28, "beta": 124.77}, "sites": [["Ca", "2a", 0, 0, 0], ["Ca", "4i", 0.307, 0, 0.2927], ["Mg", "2c", 0, 0, 0.5], ["Mg", "4i", 0.1689, 0, 0.4215], ["Mg", "4i", 0.3139, 0, 0.9818], ["Mg", "4i", 0.4882, 0, 0.724], ["Rh", "4i", 0.1046, 0, 0.8117], ["Rh", "4i", 0.3276, 0, 0.7296]], "relaxed_in": "r²SCAN", "before_relaxation": {"source": "a calculated one from the Alexandria database", "space_group": "C2/m", "cell": {"a": 16.208, "b": 4.316, "c": 10.312, "beta": 124.59}, "sites": [["Ca", "2a", 0, 0, 0], ["Ca", "4i", 0.3074, 0, 0.2934], ["Mg", "2c", 0, 0, 0.5], ["Mg", "4i", 0.1686, 0, 0.4221], ["Mg", "4i", 0.3139, 0, 0.9812], ["Mg", "4i", 0.4889, 0, 0.7243], ["Rh", "4i", 0.1055, 0, 0.8131], ["Rh", "4i", 0.3282, 0, 0.7299]]}}, "notes_on_the_results": {"notes": ["No lower state came from starting with parallel or opposed spins."]}, "run_times": {"relaxation_and_ground_state": ["The learned potential PET-MAD, first guess at the structure, which DFT may not use (14 atoms): 15 s on 4 vCPUs (AMD EPYC).", "r²SCAN single point, 3 runs (14 atoms): from 14 s (120 k-points, light settings) to 29 s (40 k-points, spin-polarised) on 4 vCPUs (AMD EPYC), summing to 57 s.", "r²SCAN single point, 9 runs: from 5 s (14 atoms, 144 k-points, light settings) to 40 s (28 atoms, 72 k-points, spin-polarised, light settings) on 16 vCPUs (AMD EPYC), summing to 2.8 min.", "r²SCAN relaxation (14 atoms, 135 k-points, 4 steps): 15 s on 16 vCPUs (AMD EPYC).", "r²SCAN single point with band energies (14 atoms, 160 k-points, bands at 225 k-points): 20 s on 16 vCPUs (AMD EPYC).", "Together these used 59 vCPU-minutes."]}}